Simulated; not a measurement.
{"formula": "Tl5ScSe4", "space_group": "C2/m", "property": "relaxed structure and formation energy", "method": {"name": "r²SCAN+rVV10", "program": "our DFT code"}, "notes": ["A learned potential took the relaxation's first steps, and DFT finished it. No distortion of lower symmetry was looked for, except any that an order of spins or orbitals brings, so the crystal may be unstable against one.", "The values with spin–orbit coupling rest on a further run, with no atom moved. All the others leave it out. In our tests on six compounds, our DFT code and VASP differed by 0.01 eV per atom on average in the coupling's effect on the formation energy.", "The hull is built from a list of measured and predicted phases of these elements, in the same method. Most of those were relaxed by a learned potential and then loosely by DFT, which in a few left the potential's cell as it was.", "In our tests the cohesive energies of 22 transition metals missed by 0.4 eV per atom on average, and a compound carries its elements' errors in proportion.", "Without spin–orbit coupling, which lowers free atoms of Tl, Pb, Bi and Po, the cohesive energy is too high.", "A label such as Tl1 counts that element's sites, in the structure's order.", "The formation energy is relative to hcp Tl, hcp Sc (ferromagnetic in r²SCAN+rVV10, unlike the real metal; the moments lower that metal by about 40 meV per Sc atom) and trigonal Se.", "Our list of phases has no other structure of this formula, so none was compared.", "With spin–orbit coupling a gap in r²SCAN+rVV10 is usually too narrow, so it needn't be nearer the real one than the gap without."], "caution": "Some of these results are doubtful; see the notes after them.", "values": {"formation_energy_eV_per_atom": -0.806, "energy_above_hull_meV_per_atom": 31, "cohesive_energy_eV_per_atom": 3.49, "band_gap_eV": 0.28, "gap_is_direct": false, "least_direct_gap_eV": 1.37, "density_g_per_cm3": 7.85, "volume_Å3_per_atom": 29.24, "magnetic_order": "none", "formation_energy_with_spin_orbit_eV_per_atom": -0.754, "band_gap_with_spin_orbit_eV": 0.17, "least_direct_gap_with_spin_orbit_eV": 1.16, "dimensions_of_bonding": 3, "is_polar": false, "nearest_neighbours_Å": {"Sc–Se": 2.74, "Tl–Se": 2.9}, "neighbours": {"Tl1": "4 Se at 3.22 Å and 4 Tl at 3.58 Å", "Tl2": "3 Se (1 at 2.90 and 2 at 3.01 Å) and 4 Tl (2 at 3.62 and 2 at 3.71 Å)", "Tl3": "4 Se (2 at 2.94, 1 at 3.23 and 1 at 3.28 Å) and 4 Tl (2 at 3.58 and 2 at 3.71 Å)", "Sc": "6 Se (2 at 2.74 and 4 at 2.76 Å) [ScSe₆ octahedron, angles 84 to 96°]", "Se1": "1 Sc at 2.74 Å and 5 Tl (2 at 2.94, 2 at 3.01 and 1 at 3.23 Å)", "Se2": "2 Sc at 2.76 Å and 4 Tl (1 at 2.90, 2 at 3.22 and 1 at 3.28 Å)"}, "lowest_mixture_of_other_formulas": [{"formula": "Tl2Se", "space_group": "P3", "share_of_atoms": 0.6, "formation_energy_eV_per_atom": -0.424, "structure_is_by_analogy": true}, {"formula": "TlScSe2", "space_group": "R-3m", "share_of_atoms": 0.4, "formation_energy_eV_per_atom": -1.457, "structure_is_from": "the Materials Project"}], "energy_above_that_mixture_meV_per_atom": 31}, "structure": {"cell": {"a": 18.191, "b": 4.103, "c": 8.43, "beta": 111.64}, "sites": [["Tl", "2a", 0, 0, 0], ["Tl", "4i", 0.3016, 0, 0.1847], ["Tl", "4i", 0.346, 0, 0.717], ["Sc", "2c", 0, 0, 0.5], ["Se", "4i", 0.1555, 0, 0.5345], ["Se", "4i", 0.4707, 0, 0.2657]], "relaxed_in": "r²SCAN+rVV10", "before_relaxation": {"source": "a calculated one from the Alexandria database", "space_group": "C2/m", "cell": {"a": 18.713, "b": 4.148, "c": 8.61, "beta": 109.13}, "sites": [["Tl", "2a", 0, 0, 0], ["Tl", "4i", 0.3124, 0, 0.1843], ["Tl", "4i", 0.3424, 0, 0.7013], ["Sc", "2c", 0, 0, 0.5], ["Se", "4i", 0.1532, 0, 0.5438], ["Se", "4i", 0.479, 0, 0.2736]]}}, "notes_on_the_results": {"notes": ["With a gap as narrow as this crystal's, r²SCAN+rVV10 can put the wrong valley lowest, as it does in Ge.", "Through its 4 Se, Tl1 shares edges with 2 Tl and 2 Sc, and corners with 8 Tl (Tl–Se–Tl 67 to 106°) and 4 Sc. Through its 3 Se, Tl2 shares edges with 1 Tl and 2 Sc, and corners with 9 Tl (Tl–Se–Tl 73 to 170°). Through its 4 Se, Tl3 shares edges with 3 Tl and 2 Sc, and corners with 9 Tl (Tl–Se–Tl 67 to 170°) and 1 Sc. Through its 6 Se, Sc shares edges with 10 Tl and 2 Sc, and corners with 6 Tl.", "No moments survive from a start with parallel spins.", "The band gap is indirect, from the zone-boundary point k = (1, 0, −0.5) to a point near k = (0.44, 0.43, −0.13). The least direct gap lies at a point near k = (0.23, 0, −0.23). Here k is in the reciprocal axes of the conventional cell.", "In r²SCAN+rVV10, a gap as narrow as this crystal's is often half the real one, or less."], "on_the_method": {"known_error": "On compounds with a large volume per atom in our tests, it missed measured formation enthalpies by 0.06 eV per atom and volumes by 1.7% on average. Its competing phases and elements may have used any of our builds. Put on one zero, their energies agreed within 0.13 meV per atom in nine of ten, but about one magnetic run in fifty ended in another state."}}, "run_times": {"relaxation_and_ground_state": ["The learned potential PET-MAD, first guess at the structure, which DFT may not use (10 atoms): 10 s on 4 vCPUs (AMD EPYC).", "Our DFT code, r²SCAN+rVV10 single point, 2 runs (10 atoms): 15 s (48 k-points) and 30 s (36 k-points, spin-polarised) on 4 vCPUs (Intel Xeon).", "Our DFT code, r²SCAN+rVV10 single point (10 atoms, 160 k-points): 4 s on 16 vCPUs (AMD EPYC).", "Our DFT code, r²SCAN+rVV10 relaxation, 2 runs (10 atoms): 10 s (135 k-points, 2 steps) and 23 s (64 k-points, 8 steps) on 16 vCPUs (Intel Xeon).", "Our DFT code, r²SCAN+rVV10 single point with band energies, 3 runs (10 atoms, 80 k-points): from 5 s (bands at 63 k-points) to 11 s (bands at 41 k-points) on 16 vCPUs, summing to 27 s.", "Our DFT code, r²SCAN+rVV10 single point with band energies, 2 runs (10 atoms, 80 k-points, bands at 11 k-points): 15 to 21 s each on 4 vCPUs (Intel Xeon).", "Our DFT code, r²SCAN+rVV10+SOC single point with band energies, 2 runs (10 atoms, 48 k-points): 11 s (bands at 13 k-points) and 24 s (with a search for the band edges over many further k-points) on 16 vCPUs.", "Together these used 32 vCPU-minutes."]}}